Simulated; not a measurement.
{"formula": "Y3MgNi8", "space_group": "R3m", "property": "relaxed structure and formation energy", "method": {"name": "r²SCAN", "program": "dft", "known_error": "On alloys and other crystals with few anions or none in our tests, it missed measured formation enthalpies by 0.05 eV per atom and volumes by 1.5% on average. Its competing phases and elements may have used any of our builds. Put on one zero, their energies agreed within 0.13 meV per atom in nine of ten, but about one magnetic run in fifty ended in another state."}, "notes": ["A learned potential took the relaxation's first steps, and DFT finished it. No distortion of lower symmetry was looked for, except any that an order of spins or orbitals brings, so the crystal may be unstable against one.", "The hull is built from a list of measured and predicted phases of these elements, in the same method. Most of those were relaxed by a learned potential and then loosely by DFT, which in a few left the potential's cell as it was.", "In our tests the cohesive energies of 22 transition metals missed by 0.4 eV per atom on average, and a compound carries its elements' errors in proportion.", "The states at the Fermi level are averaged over about 0.1 eV.", "A label such as Y1 counts that element's sites, in the structure's order.", "The formation energy is relative to hcp Y (ferromagnetic in r²SCAN, unlike the real metal; the moments lower that metal by about 40 meV per Y atom), hcp Mg and ferromagnetic fcc Ni.", "Our list of phases has no other structure of this formula, so none was compared."], "values": {"formation_energy_eV_per_atom": -0.351, "energy_above_hull_meV_per_atom": 3, "cohesive_energy_eV_per_atom": 4.63, "band_gap_eV": 0.0, "states_at_fermi_level_per_eV_per_atom": 0.58, "unenhanced_sommerfeld_coefficient_mJ_per_K2_per_mol_of_atoms": 1.38, "density_g_per_cm3": 7.25, "volume_Å3_per_atom": 14.51, "magnetic_order": "none", "dimensions_of_bonding": 3, "is_polar": true, "nearest_neighbours_Å": {"Ni–Ni": 2.45, "Y–Ni": 2.82, "Mg–Ni": 2.85}, "neighbours": {"Y1": "12 Ni (3 at 2.82, 3 at 2.90 and 6 at 2.96 Å), 3 Mg at 2.99 Å and 1 Y at 3.12 Å", "Y2": "12 Ni (6 at 2.91, 3 at 2.92 and 3 at 2.97 Å) and 4 Y (3 at 3.11 and 1 at 3.12 Å)", "Y3": "12 Ni (6 at 2.86, 3 at 2.94 and 3 at 3.07 Å), 1 Mg at 2.98 Å and 3 Y at 3.11 Å", "Mg": "12 Ni (3 at 2.85, 3 at 2.90 and 6 at 2.94 Å) and 4 Y (1 at 2.98 and 3 at 2.99 Å)", "Ni1": "6 Ni (3 at 2.45 and 3 at 2.49 Å), 3 Y at 2.90 Å and 3 Mg at 2.90 Å [icosahedron]", "Ni2": "6 Ni (3 at 2.50 and 3 at 2.52 Å) and 6 Y (3 at 2.92 and 3 at 2.94 Å) [icosahedron]", "Ni3": "6 Ni (2 at 2.47, 1 at 2.49 and 3 at 2.50 Å), 1 Mg at 2.85 Å and 5 Y (2 at 2.91, 2 at 2.96 and 1 at 3.07 Å) [icosahedron]", "Ni4": "6 Ni at 2.45 to 2.52 Å, 4 Y (1 at 2.82, 2 at 2.86 and 1 at 2.97 Å) and 2 Mg at 2.94 Å [icosahedron]"}, "lowest_mixture_of_other_formulas": [{"formula": "YMgNi4", "space_group": "F-43m", "share_of_atoms": 0.5, "formation_energy_eV_per_atom": -0.337, "structure_is_from": "the Materials Project"}, {"formula": "Y15Ni32", "space_group": "F-43m", "share_of_atoms": 0.461, "formation_energy_eV_per_atom": -0.371, "structure_is_from": "the Materials Project"}, {"formula": "YNi", "space_group": "Pnma", "share_of_atoms": 0.039, "formation_energy_eV_per_atom": -0.374, "structure_is_from": "the Materials Project"}], "energy_above_that_mixture_meV_per_atom": 3}, "structure": {"cell": {"a": 4.968, "c": 24.441}, "sites": [["Y", "3a", 0, 0, 0], ["Y", "3a", 0, 0, 0.1278], ["Y", "3a", 0, 0, 0.5101], ["Mg", "3a", 0, 0, 0.632], ["Ni", "3a", 0, 0, 0.3164], ["Ni", "3a", 0, 0, 0.8169], ["Ni", "9b", 0.1678, 0.8322, 0.3995], ["Ni", "9b", 0.1681, 0.8319, 0.9012]], "relaxed_in": "r²SCAN", "before_relaxation": {"source": "a calculated one from the Alexandria database", "space_group": "R3m", "cell": {"a": 5.018, "c": 24.683}, "sites": [["Y", "3a", 0, 0, 0], ["Y", "3a", 0, 0, 0.1277], ["Y", "3a", 0, 0, 0.51], ["Mg", "3a", 0, 0, 0.6318], ["Ni", "3a", 0, 0, 0.3164], ["Ni", "3a", 0, 0, 0.8168], ["Ni", "9b", 0.1676, 0.8324, 0.3994], ["Ni", "9b", 0.168, 0.832, 0.9009]]}}, "notes_on_the_results": {"notes": ["The relaxed crystal is itself among the listed phases, one from Alexandria.", "No lower state came from starting with parallel or opposed spins."]}, "run_times": {"relaxation_and_ground_state": ["The learned potential PET-OMat, first guess at the structure, which DFT may not use (12 atoms): 10 s on 4 vCPUs (AMD EPYC).", "r²SCAN single point, 13 runs (12 atoms): from 15 s (196 k-points, light settings) to 35 s (196 k-points, spin-polarised, light settings) on 4 vCPUs (AMD EPYC), summing to 5.8 min.", "r²SCAN single point (12 atoms, 196 k-points, spin-polarised, light settings): 22 s on 16 vCPUs (AMD EPYC).", "r²SCAN relaxation (12 atoms, 256 k-points, 4 steps): 10 s on 16 vCPUs (AMD EPYC).", "r²SCAN single point with band energies (12 atoms, 256 k-points, bands at 150 k-points): 16 s on 16 vCPUs (AMD EPYC).", "Together these used 37 vCPU-minutes."]}}